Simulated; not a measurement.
{"formula": "LuNbO4", "space_group": "C2/c", "property": "elastic stiffness", "method": {"name": "r²SCAN, from the stresses under strains of about 1% with the atoms relaxed, at 0 K", "program": "dft", "known_error": "In our tests of r²SCAN on semiconductors and insulators without moments, the bulk modulus was typically 6% from the measured one (167 crystals), and the shear modulus 4%, mostly too high (57)."}, "notes": ["The constants are the independent ones, in Voigt's notation, with x along a and y in the plane of a and b.", "The first three moduli are a polycrystal's, as Hill's means of Reuss's and Voigt's bounds, and they give the sound speeds and the Debye temperature. The hydrostatic bulk modulus is a single crystal's, in the limit of zero pressure. The minimum conductivity is Cahill's estimate of what vibrations alone would carry in the same solid fully disordered, at high temperature, and isn't the crystal's.", "An elastically stable crystal can still have unstable vibrations.", "The remaining notes are on the crystal's structure and ground state.", "In a wide-gap oxide of Ti, V, Nb, Ta, Mo or W, the gap in r²SCAN is typically 0 to 15% below the measured edge of absorption, by our tests."], "structure": {"cell": {"a": 7.015, "b": 10.833, "c": 5.054, "beta": 132.18}, "sites": [["Lu", "4e", 0, 0.1282, 0.25], ["Nb", "4e", 0, 0.6098, 0.25], ["O", "8f", 0.1652, 0.2881, 0.6631], ["O", "8f", 0.2498, 0.0324, 0.7931]], "relaxed_in": "r²SCAN", "starting_structure": "a calculated one from the Materials Project"}, "values": {"bulk_modulus_GPa": 162, "shear_modulus_GPa": 64.9, "young_modulus_GPa": 172, "poisson_ratio": 0.32, "elastically_stable": true, "elastic_constants_GPa": {"C11": 250, "C12": 87.9, "C13": 172, "C22": 249, "C23": 89.0, "C33": 285, "C44": 52.9, "C55": 95.5, "C66": 56.8, "C15": 24.2, "C25": -5.0, "C35": -26.4, "C46": -1.9}, "density_g_per_cm3": 7.75, "hydrostatic_bulk_modulus_GPa": 160, "bulk_modulus_bounds_GPa": [160, 165], "shear_modulus_bounds_GPa": [59.6, 70.1], "universal_anisotropy_index": 0.9, "bulk_over_shear_modulus": 2.5, "young_moduli_along_x_y_z_GPa": [124, 213, 145], "linear_compressibilities_along_x_y_z_per_TPa": [2.05, 2.79, 1.39], "longitudinal_sound_speed_km_per_s": 5.67, "transverse_sound_speed_km_per_s": 2.89, "mean_sound_speed_km_per_s": 3.24, "debye_temperature_K": 423, "minimum_lattice_thermal_conductivity_W_per_m_K": 1.2}, "ground_state": {"method": "r²SCAN", "program": "dft", "energy_above_hull_meV_per_atom": 0, "magnetic_order": "none"}, "run_times": {"this_property": ["r²SCAN relaxation in a fixed cell for the elastic constants, 9 runs (12 atoms, 128 k-points): from 15 s (6 steps) to 57 s (7 steps) on 16 vCPUs, summing to 4.5 min."]}}